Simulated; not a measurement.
{"formula": "La4RuAu3", "space_group": "Pm", "property": "Mössbauer parameters", "of": {"nucleus": "99Ru"}, "method": {"name": "r²SCAN", "program": "dft", "known_error": "In our tests its isomer shifts missed 11 measured ones by 0.06 mm/s on average, of a range of 1.9."}, "notes": ["The parameters are for atoms at rest. Velocities are for the γ ray of 89.4 keV. The coupling is eQVzz, for the excited level's tabulated quadrupole moment Q of +231 mb (Stone, IAEA, INDC(NDS)-0833, 2021).", "The isomer shift is against Ru metal, from the density at the nucleus by a straight line that is fitted to the measured shifts of 11 sites. Four of those are complex ions, which we calculated in salts of our own choice. We haven't compared this nucleus's calculated couplings with measured ones.", "Spin–orbit coupling is left out, which can move the gradients at and beside Au. In our tests it moved some heavy elements' by next to nothing, and Bi's in Bi₂Se₃ by over half."], "structure": {"cell": {"a": 5.834, "b": 4.782, "c": 7.696, "beta": 92.89}, "sites": [["La", "1a", 0, 0, 0], ["La", "1a", 0.2498, 0, 0.5225], ["La", "1b", 0.5003, 0.5, 0.8651], ["La", "1b", 0.7194, 0.5, 0.3887], ["Ru", "1a", 0.6366, 0, 0.6453], ["Au", "1a", 0.5164, 0, 0.1508], ["Au", "1b", -0.0076, 0.5, 0.7376], ["Au", "1b", 0.2104, 0.5, 0.2261]], "relaxed_in": "r²SCAN", "starting_structure": "a guess, made by putting other elements into another crystal's structure, and relaxing or resizing it with learned potentials"}, "values": {"sites": {"Ru": {"isomer_shift_mm_per_s": -0.19, "quadrupole_coupling_mm_per_s": -0.57, "Vzz_1e21_V_per_m2": -7.35, "asymmetry": 0.68, "Vzz_axis": "along b"}}}, "ground_state": {"method": "r²SCAN", "program": "dft", "energy_above_hull_meV_per_atom": 0, "magnetic_order": "none"}, "notes_on_the_results": {"notes": ["By Löwdin's projections, Ru's d orbitals hold 7.55 electrons, and dxy + dx²−y² − (dxz + dyz)/2 − dz² is −0.03, with z along the axis of Vzz. These counts move charge from anions to cations, so they compare only between sites with like neighbours, and to about 0.03 electron. A positive imbalance makes Vzz more positive, but uneven p orbitals, which aren't counted, often outweigh it."]}, "run_times": {"this_property": ["r²SCAN single point with electric field gradients, 2 runs (8 atoms): 30 s (864 k-points) and 67 s (1,920 k-points) on 16 vCPUs (AMD EPYC).", "r²SCAN single point (8 atoms, 420 k-points): 28 s on 16 vCPUs (AMD EPYC).", "Together these used 33 vCPU-minutes."]}}